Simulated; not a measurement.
{"formula": "PbYAgF6", "space_group": "P-31c", "property": "band gap", "method": {"name": "HSE06, without phonons or spin–orbit coupling, but for the values that name the coupling", "program": "dft", "known_error": "In our tests on ten halides of Tl or Pb, HSE06 without spin–orbit coupling missed the measured gap by 0.3 eV on average, either way."}, "notes": ["HSE06's band edges were sought on its k-mesh, at points where the ground state's bands lie at or near their edges, and where its own levels pointed to a narrower gap. So a place that symmetry doesn't fix is usually taken from those bands, and is only rough.", "The change that spin–orbit coupling makes to the gap is from HSE06 made self-consistent with it.", "In our tests on five halides of Tl or Pb, HSE06's gap with the coupling was 0.4 to 1.0 eV narrower than the measured one.", "Coordinates of k are in the reciprocal axes of the conventional cell."], "values": {"band_gap_eV": 5.13, "gap_type": "indirect", "valence_top_at": "near k = (0.67, −0.33, 0.41)", "conduction_bottom_at": "Γ", "least_direct_gap_eV": 5.37, "least_direct_gap_at": "Γ", "band_gap_with_spin_orbit_eV": 4.85, "least_direct_gap_with_spin_orbit_eV": 5.06}, "structure": {"cell": {"a": 6.024, "c": 10.226}, "sites": [["Ag", "2c", "1/3", "2/3", 0.25], ["Pb", "2b", 0, 0, 0], ["Y", "2d", "2/3", "1/3", 0.25], ["F", "12i", 0.0358, 0.3578, 0.6334]], "relaxed_in": "r²SCAN", "starting_structure": "a calculated one from the Alexandria database"}, "ground_state": {"method": "r²SCAN", "program": "dft", "energy_above_hull_meV_per_atom": 123, "band_gap_eV": 3.76, "band_gap_with_spin_orbit_eV": 3.5, "magnetic_order": "none"}, "run_times": {"this_property": ["HSE06 single point with band energies, 2 runs (18 atoms, 18 k-points): 23 s (bands at 2 k-points) and 42 s (bands at 4 k-points) on 16 vCPUs (Intel Xeon).", "HSE06+SOC single point with band energies (18 atoms, 18 k-points, bands at 2 k-points): 2.5 min on 32 vCPUs (Intel Xeon).", "Together these used 96 vCPU-minutes."]}}